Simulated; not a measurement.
{"formula": "Sr3Te4O11", "space_group": "P-1", "property": "electric field gradients and quadrupole couplings", "method": {"name": "r²SCAN", "program": "dft", "known_error": "In our tests on 74 crystals, 83 quadrupole couplings of various elements lay typically 10% from the measured ones, and within 25% four times in five, though small ones can be far off."}, "notes": ["The gradients are for atoms at rest. Vzz is the tensor's principal value of largest size. A coupling is the size of eQVzz/h, for the isotope's tabulated quadrupole moment Q (Stone, IAEA, INDC(NDS)-0833, 2021). A site's number counts its element's sites in the structure's order.", "Spin–orbit coupling is left out, which can move the gradients at and beside Te. In our tests it moved some heavy elements' by next to nothing, and Bi's in Bi₂Se₃ by over half.", "The remaining notes are on the crystal's structure and ground state.", "A measured crystal that otherwise matches it is reported with a distortion to a lower symmetry, which the calculated one lacks.", "The gap in r²SCAN is typically 20 to 30% too narrow, by our tests."], "values": {"sites": {"Sr1": {"Vzz_1e21_V_per_m2": -5.43, "asymmetry": 0.47, "isotope": "87Sr", "quadrupole_coupling_size_MHz": 40.0, "highest_NQR_line_MHz": 6.55}, "Sr2": {"Vzz_1e21_V_per_m2": -3.19, "asymmetry": 0.7, "isotope": "87Sr", "quadrupole_coupling_size_MHz": 23.5, "highest_NQR_line_MHz": 3.76}, "Sr3": {"Vzz_1e21_V_per_m2": 5.54, "asymmetry": 0.39, "isotope": "87Sr", "quadrupole_coupling_size_MHz": 40.9, "highest_NQR_line_MHz": 6.73}, "Te1": {"Vzz_1e21_V_per_m2": -52.3, "asymmetry": 0.65}, "Te2": {"Vzz_1e21_V_per_m2": -45.9, "asymmetry": 0.13}, "Te3": {"Vzz_1e21_V_per_m2": -51.1, "asymmetry": 0.53}, "Te4": {"Vzz_1e21_V_per_m2": -47.4, "asymmetry": 0.36}, "O1": {"Vzz_1e21_V_per_m2": 10.6, "asymmetry": 0.1, "Vzz_axis": "towards a neighbouring Te", "isotope": "17O", "quadrupole_coupling_size_MHz": 6.54, "highest_NQR_line_MHz": 1.96}, "O2": {"Vzz_1e21_V_per_m2": 11.9, "asymmetry": 0.24, "Vzz_axis": "towards a neighbouring Te", "isotope": "17O", "quadrupole_coupling_size_MHz": 7.34, "highest_NQR_line_MHz": 2.18}, "O3": {"Vzz_1e21_V_per_m2": 11.9, "asymmetry": 0.12, "Vzz_axis": "towards a neighbouring Te", "isotope": "17O", "quadrupole_coupling_size_MHz": 7.36, "highest_NQR_line_MHz": 2.2}, "O4": {"Vzz_1e21_V_per_m2": 9.91, "asymmetry": 0.34, "Vzz_axis": "towards a neighbouring Te", "isotope": "17O", "quadrupole_coupling_size_MHz": 6.13, "highest_NQR_line_MHz": 1.8}, "O5": {"Vzz_1e21_V_per_m2": 11.9, "asymmetry": 0.12, "Vzz_axis": "towards a neighbouring Te", "isotope": "17O", "quadrupole_coupling_size_MHz": 7.34, "highest_NQR_line_MHz": 2.2}, "O6": {"Vzz_1e21_V_per_m2": 10.0, "asymmetry": 0.38, "Vzz_axis": "at 13° to its shortest bond (to Te)", "isotope": "17O", "quadrupole_coupling_size_MHz": 6.2, "highest_NQR_line_MHz": 1.81}, "O7": {"Vzz_1e21_V_per_m2": 9.73, "asymmetry": 0.54, "Vzz_axis": "at 20° to its shortest bond (to Te)", "isotope": "17O", "quadrupole_coupling_size_MHz": 6.02, "highest_NQR_line_MHz": 1.72}, "O8": {"Vzz_1e21_V_per_m2": 11.4, "asymmetry": 0.14, "Vzz_axis": "towards a neighbouring Te", "isotope": "17O", "quadrupole_coupling_size_MHz": 7.05, "highest_NQR_line_MHz": 2.11}, "O9": {"Vzz_1e21_V_per_m2": 11.2, "asymmetry": 0.05, "Vzz_axis": "towards a neighbouring Te", "isotope": "17O", "quadrupole_coupling_size_MHz": 6.94, "highest_NQR_line_MHz": 2.08}, "O10": {"Vzz_1e21_V_per_m2": 11.7, "asymmetry": 0.16, "Vzz_axis": "towards a neighbouring Te", "isotope": "17O", "quadrupole_coupling_size_MHz": 7.22, "highest_NQR_line_MHz": 2.15}, "O11": {"Vzz_1e21_V_per_m2": 11.6, "asymmetry": 0.01, "Vzz_axis": "towards a neighbouring Te", "isotope": "17O", "quadrupole_coupling_size_MHz": 7.16, "highest_NQR_line_MHz": 2.15}}}, "structure": {"cell": {"a": 7.538, "b": 9.309, "c": 9.587, "alpha": 97.95, "beta": 109.67, "gamma": 101.83}, "sites": [["Sr", "2i", 0.1367, 0.4201, 0.1778], ["Sr", "2i", 0.2956, 0.5413, 0.6155], ["Sr", "2i", 0.3093, 0.0316, 0.1189], ["Te", "2i", 0.0139, 0.7521, 0.2736], ["Te", "2i", 0.0769, 0.8592, 0.7005], ["Te", "2i", 0.4596, 0.196, 0.547], ["Te", "2i", 0.4966, 0.6899, 0.0393], ["O", "2i", 0.0084, 0.9363, 0.8595], ["O", "2i", 0.0261, 0.649, 0.0989], ["O", "2i", 0.0474, 0.605, 0.3857], ["O", "2i", 0.1679, 0.2853, 0.4055], ["O", "2i", 0.1989, 0.7254, 0.7984], ["O", "2i", 0.2976, 0.3592, 0.8088], ["O", "2i", 0.3085, 0.8617, 0.3331], ["O", "2i", 0.3968, 0.3185, 0.1101], ["O", "2i", 0.4296, 0.1014, 0.8945], ["O", "2i", 0.4396, 0.597, 0.3732], ["O", "2i", 0.4795, 0.8091, 0.6243]], "relaxed_in": "r²SCAN", "starting_structure": "a measured one from the Crystallography Open Database"}, "ground_state": {"method": "r²SCAN", "program": "dft", "energy_above_hull_meV_per_atom": 0, "magnetic_order": "none"}, "notes_on_the_results": {"notes": ["By Löwdin's projections, O2's p orbital along the axis of Vzz holds 1.45 electrons, and the two across it 1.79 each on average; O3's p orbital along the axis of Vzz holds 1.45 electrons, and the two across it 1.79 each on average; O5's p orbital along the axis of Vzz holds 1.45 electrons, and the two across it 1.78 each on average. These counts move charge from anions to cations, so they compare only between sites with like neighbours, and to about 0.03 electron. In our tests such counts followed large changes of a gradient, but not always those of about 10%.", "The remaining notes are on the crystal's structure and ground state.", "The crystal's relaxation began in space group P1 with 36 atoms in the primitive cell, and ended within 0.03 Å of the higher symmetry of space group P-1."]}, "run_times": {"this_property": ["r²SCAN single point with electric field gradients (36 atoms, 72 k-points): 61 s on 16 vCPUs (AMD EPYC).", "r²SCAN single point (36 atoms, 72 k-points): 66 s on 16 vCPUs (AMD EPYC).", "Together these used 34 vCPU-minutes."]}}